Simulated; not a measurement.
{"series": "Core levels after adsorption of light diatomic gases on bare C54-TiSi₂(001)", "what_changes": "the molecule", "about": "These values are gathered from the members' own records, and the series may have further members that aren't given here. A pair of members is compared in the methods that have both. The methods disagree on it if two put it in opposite orders, each by more than any stated margin, and it's otherwise too close to tell if one is within that margin. Signs are counted likewise. A percentage is null where the mean size is within the margin. Agreement between methods doesn't show that they're right.", "quantities": [{"quantity": "shift from the substrate's own line, of a surface atom that the species has changed, in eV", "methods_and_checks": ["Plane-wave PAW DFT in VASP 6.6.1, as the difference of total energies with and without a core hole, corrected on a surface for the hole's periodic images. Each functional takes the same structure, which r²SCAN+rVV10 in our DFT code relaxed, mostly from a learned potential's proposal. Each element's binding energies are tied to one measured line, so the functionals' agreement on their size shows little, and it's their changes between members that test them. The runs have a frozen core, and on our test molecules r²SCAN's 2p shifts of Al, Si, P and S were on average 6 to 7% larger than all-electron PySCF's, by up to 0.6 eV, and some metals' were off by as large a share or more. A small shift whose initial- and final-state parts nearly cancel can be off by a larger one. A member with unlike atoms of an element gives the sort that its note names. Unless the quantity names an element, that atom can be of another element from one member to the next, as the one that binds comes first. Outside metals each face has its own zero, its vacuum level, so a change of binding energy between faces includes that of their potentials, and spectra wouldn't show it as it stands. Members can differ in their site and coverage, and their own records have the known errors."], "members": [{"member": "H2", "note": "2p3/2 of surface Ti bonded to 2 H and 8 Si; its sort is unchecked against measurements", "r²SCAN": 0.37, "RPBE": 0.35, "PBEsol": 0.35}, {"member": "N2", "note": "2p3/2 of surface Ti bonded to 6 Si, and to N of the species; its sort is unchecked against measurements", "r²SCAN": 0.45, "RPBE": 0.43, "PBEsol": 0.43}, {"member": "CO", "note": "2p3/2 of surface Ti bonded to 6 Si, and to O and C of the species; its sort is unchecked against measurements", "r²SCAN": 0.75, "RPBE": 0.69, "PBEsol": 0.69}, {"member": "NO", "note": "2p3/2 of surface Ti bonded to 6 Si, and to O and N of the species; its sort is unchecked against measurements", "r²SCAN": 0.85, "RPBE": 0.79, "PBEsol": 0.78}, {"member": "O2", "note": "2p3/2 of surface Ti bonded to 8 Si, and to O of the species; its sort is unchecked against measurements", "r²SCAN": 0.84, "RPBE": 0.77, "PBEsol": 0.77}], "agreement": {"margin": 0.1, "all methods": {"on_each_member's_sign": {"agree": 5, "disagree": 0}, "on_each_pair's_order": {"agree": 6, "disagree": 0, "too_close_to_tell": 4}}, "RPBE against r²SCAN": {"on_each_member's_sign": {"agree": 5, "disagree": 0}, "on_each_pair's_order": {"agree": 6, "disagree": 0, "too_close_to_tell": 4}, "mean_difference": -0.046, "mean_absolute_difference_as_percent_of_the_mean_size": 7.1, "mean_absolute_difference_in_changes_between_members_as_percent_of_their_mean_size": 10.4}, "PBEsol against r²SCAN": {"on_each_member's_sign": {"agree": 5, "disagree": 0}, "on_each_pair's_order": {"agree": 6, "disagree": 0, "too_close_to_tell": 4}, "mean_difference": -0.048, "mean_absolute_difference_as_percent_of_the_mean_size": 7.4, "mean_absolute_difference_in_changes_between_members_as_percent_of_their_mean_size": 11.1}}}, {"quantity": "N 1s binding energy from the Fermi level, in eV", "methods_and_checks": ["Plane-wave PAW DFT in VASP 6.6.1, as the difference of total energies with and without a core hole, corrected on a surface for the hole's periodic images. Each functional takes the same structure, which r²SCAN+rVV10 in our DFT code relaxed, mostly from a learned potential's proposal. Each element's binding energies are tied to one measured line, so the functionals' agreement on their size shows little, and it's their changes between members that test them. The runs have a frozen core, and on our test molecules r²SCAN's 2p shifts of Al, Si, P and S were on average 6 to 7% larger than all-electron PySCF's, by up to 0.6 eV, and some metals' were off by as large a share or more. A small shift whose initial- and final-state parts nearly cancel can be off by a larger one. A member with unlike atoms of an element gives the sort that its note names. Unless the quantity names an element, that atom can be of another element from one member to the next, as the one that binds comes first. Outside metals each face has its own zero, its vacuum level, so a change of binding energy between faces includes that of their potentials, and spectra wouldn't show it as it stands. Members can differ in their site and coverage, and their own records have the known errors."], "members": [{"member": "N2", "note": "1s of N in N2, bonded to N, and to Si and 2 Ti of the surface; its sort is unchecked against measurements", "r²SCAN": 398.09, "RPBE": 398.1, "PBEsol": 398.31}, {"member": "NO", "note": "1s of N in NO, bonded to O, and to 2 Si and Ti of the surface; its sort is unchecked against measurements", "r²SCAN": 398.66, "RPBE": 398.67, "PBEsol": 398.88}], "agreement": {"margin": 0.1, "all methods": {"on_each_member's_sign": {"agree": 2, "disagree": 0}, "on_each_pair's_order": {"agree": 1, "disagree": 0}}, "RPBE against r²SCAN": {"on_each_member's_sign": {"agree": 2, "disagree": 0}, "on_each_pair's_order": {"agree": 1, "disagree": 0}, "mean_difference": 0.01, "mean_absolute_difference_as_percent_of_the_mean_size": 0.0, "mean_absolute_difference_in_changes_between_members_as_percent_of_their_mean_size": 0.0}, "PBEsol against r²SCAN": {"on_each_member's_sign": {"agree": 2, "disagree": 0}, "on_each_pair's_order": {"agree": 1, "disagree": 0}, "mean_difference": 0.22, "mean_absolute_difference_as_percent_of_the_mean_size": 0.1, "mean_absolute_difference_in_changes_between_members_as_percent_of_their_mean_size": 0.0}}}, {"quantity": "shift of the named atom's line from the free molecule's, in eV", "methods_and_checks": ["Plane-wave PAW DFT in VASP 6.6.1, as the difference of total energies with and without a core hole, corrected on a surface for the hole's periodic images. Each functional takes the same structure, which r²SCAN+rVV10 in our DFT code relaxed, mostly from a learned potential's proposal. Each element's binding energies are tied to one measured line, so the functionals' agreement on their size shows little, and it's their changes between members that test them. The runs have a frozen core, and on our test molecules r²SCAN's 2p shifts of Al, Si, P and S were on average 6 to 7% larger than all-electron PySCF's, by up to 0.6 eV, and some metals' were off by as large a share or more. A small shift whose initial- and final-state parts nearly cancel can be off by a larger one. A member with unlike atoms of an element gives the sort that its note names. Unless the quantity names an element, that atom can be of another element from one member to the next, as the one that binds comes first. Outside metals each face has its own zero, its vacuum level, so a change of binding energy between faces includes that of their potentials, and spectra wouldn't show it as it stands. Members can differ in their site and coverage, and their own records have the known errors."], "members": [{"member": "N2", "note": "1s of N in N2, bonded to N, and to Si and 2 Ti of the surface; counted from free N2's N bonded to N; its sort is unchecked against measurements", "r²SCAN": -8.03, "RPBE": -7.91, "PBEsol": -7.72}, {"member": "CO", "note": "1s of O in CO, bonded to C, and to Ti of the surface; counted from free CO's O bonded to C; its sort is unchecked against measurements", "r²SCAN": -8.3, "RPBE": -8.27, "PBEsol": -8.11}], "agreement": {"margin": 0.1, "all methods": {"on_each_member's_sign": {"agree": 2, "disagree": 0}, "on_each_pair's_order": {"agree": 1, "disagree": 0}}, "RPBE against r²SCAN": {"on_each_member's_sign": {"agree": 2, "disagree": 0}, "on_each_pair's_order": {"agree": 1, "disagree": 0}, "mean_difference": 0.075, "mean_absolute_difference_as_percent_of_the_mean_size": 0.9, "mean_absolute_difference_in_changes_between_members_as_percent_of_their_mean_size": 33.3}, "PBEsol against r²SCAN": {"on_each_member's_sign": {"agree": 2, "disagree": 0}, "on_each_pair's_order": {"agree": 1, "disagree": 0}, "mean_difference": 0.25, "mean_absolute_difference_as_percent_of_the_mean_size": 3.1, "mean_absolute_difference_in_changes_between_members_as_percent_of_their_mean_size": 44.4}}}, {"quantity": "O 1s binding energy from the Fermi level, in eV", "methods_and_checks": ["Plane-wave PAW DFT in VASP 6.6.1, as the difference of total energies with and without a core hole, corrected on a surface for the hole's periodic images. Each functional takes the same structure, which r²SCAN+rVV10 in our DFT code relaxed, mostly from a learned potential's proposal. Each element's binding energies are tied to one measured line, so the functionals' agreement on their size shows little, and it's their changes between members that test them. The runs have a frozen core, and on our test molecules r²SCAN's 2p shifts of Al, Si, P and S were on average 6 to 7% larger than all-electron PySCF's, by up to 0.6 eV, and some metals' were off by as large a share or more. A small shift whose initial- and final-state parts nearly cancel can be off by a larger one. A member with unlike atoms of an element gives the sort that its note names. Unless the quantity names an element, that atom can be of another element from one member to the next, as the one that binds comes first. Outside metals each face has its own zero, its vacuum level, so a change of binding energy between faces includes that of their potentials, and spectra wouldn't show it as it stands. Members can differ in their site and coverage, and their own records have the known errors."], "members": [{"member": "CO", "note": "1s of O in CO, bonded to C, and to Ti of the surface; its sort is unchecked against measurements", "r²SCAN": 530.59, "RPBE": 530.63, "PBEsol": 530.79}, {"member": "NO", "note": "1s of O in NO, bonded to N, and to Ti of the surface; its sort is unchecked against measurements", "r²SCAN": 530.86, "RPBE": 530.88, "PBEsol": 531.06}, {"member": "O2", "note": "1s of O in O2, bonded to O, and to Ti of the surface; its sort is unchecked against measurements", "r²SCAN": 531.17, "RPBE": 531.14, "PBEsol": 531.31}], "agreement": {"margin": 0.1, "all methods": {"on_each_member's_sign": {"agree": 3, "disagree": 0}, "on_each_pair's_order": {"agree": 3, "disagree": 0}}, "RPBE against r²SCAN": {"on_each_member's_sign": {"agree": 3, "disagree": 0}, "on_each_pair's_order": {"agree": 3, "disagree": 0}, "mean_difference": 0.01, "mean_absolute_difference_as_percent_of_the_mean_size": 0.0, "mean_absolute_difference_in_changes_between_members_as_percent_of_their_mean_size": 12.1}, "PBEsol against r²SCAN": {"on_each_member's_sign": {"agree": 3, "disagree": 0}, "on_each_pair's_order": {"agree": 3, "disagree": 0}, "mean_difference": 0.18, "mean_absolute_difference_as_percent_of_the_mean_size": 0.0, "mean_absolute_difference_in_changes_between_members_as_percent_of_their_mean_size": 10.3}}}]}